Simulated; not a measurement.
{"formula": "Ba3Ag4Ge4", "space_group": "Immm", "property": "plasma frequency and Fermi velocity", "method": {"name": "r²SCAN", "program": "The DFT code and BoltzTraP2 26.3.1", "known_error": "In our tests on 28 metals, its plasma frequencies missed the measured ones by 13% in the median and were mostly too high, most of all in the magnets Fe and FeSn, at 1.7 and 2.6 times the measured."}, "notes": ["BoltzTraP2 interpolated the bands from 963 irreducible k-points. The sums over the Fermi surface are at 300 K, without spin–orbit coupling. The plasma frequency is Drude's, unscreened. All electrons are taken to have one mean free path λ, which isn't calculated. Correlations that make electrons heavier are left out."], "values": {"plasma_frequency_eV": 3.31, "rms_fermi_velocity_1e5_m_per_s": 4.71, "resistivity_times_mean_free_path_1e-16_ohm_m2": 22.1, "lowest_plasma_frequency_eV": 2.98, "highest_plasma_frequency_eV": 3.69, "resistivity_times_mean_free_path_along_best_axis_1e-16_ohm_m2": 18.6, "resistivity_times_mean_free_path_along_worst_axis_1e-16_ohm_m2": 30.6}, "structure": {"cell": {"a": 4.63, "b": 4.691, "c": 26.411}, "sites": [["Ba", "2a", 0, 0, 0], ["Ba", "4j", 0.5, 0, 0.1504], ["Ag", "4i", 0, 0, 0.2496], ["Ag", "4j", 0.5, 0, 0.4026], ["Ge", "4i", 0, 0, 0.4534], ["Ge", "4j", 0.5, 0, 0.3018]], "relaxed_in": "r²SCAN", "starting_structure": "a calculated one from the Alexandria database"}, "ground_state": {"method": "r²SCAN", "program": "dft", "energy_above_hull_meV_per_atom": 66, "magnetic_order": "none"}, "notes_on_the_results": {"notes": ["The plasma frequency is 3.69 eV along a, 3.22 along b and 2.98 along c, with a root mean square of 3.31. On their own k-mesh, these sums have 0.49 states per eV and atom at the Fermi level.", "The resistivity times λ is 18.6 × 10⁻¹⁶ Ω m² along a, 20.1 along b and 30.6 along c, with a harmonic mean of 22.1."]}, "run_times": {"this_property": ["r²SCAN single point with band energies, 7 runs (11 atoms, 144 k-points): from 11 s (bands at 57 k-points) to 54 s (bands at 963 k-points) on 16 vCPUs (AMD EPYC), summing to 3.8 min.", "BoltzTraP2, band interpolation and Boltzmann transport, 4 runs (11 atoms, 7 bands): from 3 s (57 irreducible k-points) to 6 s (963 irreducible k-points) on 4 vCPUs (AMD EPYC), summing to 16 s.", "Together these used 62 vCPU-minutes."]}}